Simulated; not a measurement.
{"formula": "Ni2NbSn", "space_group": "Fm-3m", "property": "surface energy and work function", "of": {"face": "(1 1 1)", "termination": "half a plane of Sn, with Ni at 0.89 Å beneath it as cut"}, "method": {"name": "r²SCAN on a slab", "program": "dft", "known_error": "In our r²SCAN tests, work functions were 0.2 eV too low on average and up to 0.7 (37 faces of 16 crystals), and five elements' mean surface energies within 21% of measurement; compounds' are untested."}, "notes": ["The slab has no spin, so any moment that Ni would take up at the face is left out.", "The surface stress is rough: in our test on one face of a metal, it went from 0.8 to 1.9 N/m with the mesh and the thickness.", "The cut leaves half of one plane on each side, and a face that ends in a whole plane can have very different values.", "The cut breaks 24.4 Ni–Sn (2.66 Å), 18.3 Nb–Sn (3.07 Å), 18.3 Ni–Ni (3.07 Å) and 12.2 Ni–Nb (2.66 Å) bonds per nm², for the two new faces together.", "The slab is bare and stoichiometric. A learned potential (PET-OMat) chose its cut and starting positions, from which r²SCAN relaxed it. A reconstruction may have been missed, and no other thickness was tried.", "The values leave out spin–orbit coupling.", "The remaining notes are on the crystal's structure and ground state.", "A real form can lie above another if it is made at high pressure or temperature. DFT can also misrank two forms, as r²SCAN puts rutile above anatase, and hcp Co above bcc."], "structure": {"cell": {"a": 6.149}, "sites": [["Ni", "8c", 0.25, 0.25, 0.25], ["Nb", "4a", 0, 0, 0], ["Sn", "4b", 0.5, 0.5, 0.5]], "relaxed_in": "r²SCAN", "starting_structure": "a measured one from the Crystallography Open Database", "slab": {"atoms": 32, "thickness_A": 14.2, "surface_cell": {"a": 4.35, "b": 7.53, "gamma": 90.0}}}, "values": {"surface_energy_J_per_m2": 1.48, "work_function_eV": 4.82, "tensile_surface_stress_averaged_over_directions_N_per_m": 3.3, "outer_atoms_move_out_from_slab_middle_A": {"Sn": -0.21}}, "ground_state": {"method": "r²SCAN", "program": "dft", "energy_above_hull_meV_per_atom": 88, "magnetic_order": "none"}, "notes_on_the_results": {"notes": ["Another cut of this face gives 1.68 J/m², as the mean of its two sides.", "The remaining notes are on the crystal's structure and ground state.", "Another structure of this formula, one from Alexandria in space group P6_3/mmc, lies 47 meV per atom below the crystal."]}, "run_times": {"this_property": ["The learned potential PET-OMat, first guess at the structure, which DFT may not use (4 atoms): 8 s on 4 vCPUs (Intel Xeon).", "The learned potential PET-OMat, screening and relaxations of candidate slabs, 3 runs (at most 112 atoms): from 33 s (1 face) to 2.0 min (8 faces) on 16 vCPUs, summing to 3.4 min.", "r²SCAN relaxation in a fixed cell, 6 runs (cell with vacuum): from 18 s (16 atoms, 81 k-points, 5 steps) to 77 s (40 atoms, 36 k-points, 5 steps) on 16 vCPUs (AMD EPYC), summing to 4.7 min.", "r²SCAN single point, 6 runs: from 25 s (20 atoms, 169 k-points, cell with vacuum) to 87 s (40 atoms, 81 k-points, cell with vacuum) on 16 vCPUs (AMD EPYC), summing to 5.8 min.", "r²SCAN single point, 5 runs: from 41 s (4 atoms, 3,211 k-points) to 74 s (4 atoms, 3,510 k-points) on 4 vCPUs (AMD EPYC), summing to 5.0 min.", "Together these used 4.0 vCPU-hours.", "These runs were for 6 cuts of its faces together."]}}